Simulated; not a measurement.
{"material": "amorphous SrO on Si", "family": "amorphous insulators on silicon, germanium and other cubic channels", "design": {"channel": "Si", "host": "Sr", "guest": null, "share": 0.1, "nitrogen": 0}, "what": "one periodic stack of amorphous SrO and Si(001), with two interfaces", "formula": "Sr55O71Si88", "method": "A stack is periodic, with two abrupt interfaces on Si(001), and has no native oxide, interlayer, hydrogen or fixed charge. The insulator has just enough extra anions to take the electrons of the faces' cut bonds. The insulator was melted and quenched between the faces by the learned potential PET-MAD, with every mass set to 25 u, under restraints that keep the channel whole, its back bonds free of anions, the anions apart and the film unpolarised. Then r²SCAN relaxed it for up to about eight steps at one k-point, with the channel's inner planes held, and lined up the two sides by the potentials at their atoms. The insulator's edges are medians over 6 cells of the glass alone, which PET-MAD quenched and r²SCAN relaxed. They are from PBE0 with 1/ε∞ of exact exchange, in one snapshot of PET-MAD's zero-point and 300 K vibrations. The channel's edges are HSE06's at r²SCAN's lattice, with the valence edge raised as spin–orbit coupling raises r²SCAN's. The code is our DFT code, but for the channel's lattice and spin–orbit shift and the glass's ε∞, which are VASP's.", "check_against_measurements": {"summary": "This method failed its check, against internal photoemission from one group on 12 channels and photoemission from seven groups on silicon. Between channels, a change in the insulator's conduction edge over the channel's valence edge was 0.68 eV off (root mean square), where 0.5 was allowed and predicting no change gives 0.70. A change of insulator was 0.69 eV off for electrons, against 0.64, and 0.87 for holes, against 0.92. Without silica, both were about twice as far off as predicting no change. Against internal photoemission, the conduction edges of insulators other than silica lay 0.5 eV too low on silicon, on average, and 0.5 eV too high on germanium. Barriers for holes were 0.7 eV too high on average, and Al₂O₃'s and HfO₂'s on silicon 0.9 to 2.3 eV too high. Nine of the alloy channels weren't compared, SiGe among them. The channel's gap, which the barrier for electrons subtracts, is unchecked, as are the density, the permittivity and the bonds.", "properties": {}}, "caveats": ["The potential feels no long-range field, and it sets where the ions near the interface end up, and so the interface's dipole. Melting eight pairs again in r²SCAN moved their mean barriers by up to 0.7 eV, and the standard errors leave that out.", "A stack has a gap if r²SCAN gives it over 0.3 eV at its one k-point. The others are averaged in, and the mean is unsound if they are the majority.", "By our own rule, a cell is partly crystallised if its cations' strongest Bragg peak is over half a perfect crystal's. Glassy ones have 0.15 to 0.4 of it, and some lie between.", "The hybrid's gaps of these glasses can miss those of real films by about 2 eV either way. Silica's is 9.9 eV against a measured 8.9 (Afanas'ev and Stesmans, 2000)."], "this_stack": {"electron_barrier_ev": -0.183, "hole_barrier_ev": 3.191, "r2scan_gap_at_one_k_point_ev": 0.109}, "mean_of_all_stacks": {"electron_barrier_ev": 0.735, "hole_barrier_ev": 2.273, "percent_with_a_gap": 80.0}, "partly_crystallised": false, "strongest_bragg_peak_of_the_cations": 0.334, "mean_atom_of_the_channel_faces": {"bonds_to_insulator_anions": 2.188, "bonds_to_insulator_cations": 0.0, "bonds_along_the_face": 0.0, "share_with_under_four_bonds": 0.0}, "largest_force_left_ev_angstrom": 0.095, "quench_ps": 13.8, "structure_from_learned_potential": {"lattice_angstrom": [[10.88, 0.0, 0.0], [0.0, 10.88, 0.0], [0.0, 0.0, 35.867]], "sites_fractional": [["Si", 0.9586, 0.9863, 0.4043], ["Si", 0.2802, 0.2711, 0.3833], ["Si", 0.0236, 0.5236, 0.3744], ["Si", 0.2239, 0.7392, 0.3819], ["Si", 0.5254, 0.0246, 0.3761], ["Si", 0.7286, 0.2376, 0.3806], ["Si", 0.4869, 0.4773, 0.3734], ["Si", 0.7713, 0.7808, 0.3801], ["Si", 0.1353, 0.374, 0.3419], ["Si", 0.3742, 0.1275, 0.3418], ["Si", 0.118, 0.8877, 0.3451], ["Si", 0.3723, 0.6311, 0.3424], ["Si", 0.6258, 0.3672, 0.3376], ["Si", 0.887, 0.1216, 0.3483], ["Si", 0.6347, 0.8838, 0.3396], ["Si", 0.8717, 0.63, 0.3413], ["Si", 0.002, 0.2484, 0.3059], ["Si", 0.2482, 0.9975, 0.3048], ["Si", 0.0039, 0.7567, 0.3046], ["Si", 0.2534, 0.5031, 0.3031], ["Si", 0.4972, 0.2464, 0.3017], ["Si", 0.7613, 0.0086, 0.3039], ["Si", 0.5028, 0.7529, 0.3042], ["Si", 0.751, 0.501, 0.3032], ["Si", 0.125, 0.125, 0.2654], ["Si", 0.375, 0.375, 0.2654], ["Si", 0.125, 0.625, 0.2654], ["Si", 0.375, 0.875, 0.2654], ["Si", 0.625, 0.125, 0.2654], ["Si", 0.875, 0.375, 0.2654], ["Si", 0.625, 0.625, 0.2654], ["Si", 0.875, 0.875, 0.2654], ["Si", 0.0, 0.0, 0.2275], ["Si", 0.25, 0.25, 0.2275], ["Si", 0.0, 0.5, 0.2275], ["Si", 0.25, 0.75, 0.2275], ["Si", 0.5, 0.0, 0.2275], ["Si", 0.75, 0.25, 0.2275], ["Si", 0.5, 0.5, 0.2275], ["Si", 0.75, 0.75, 0.2275], ["Si", 0.125, 0.375, 0.1896], ["Si", 0.375, 0.125, 0.1896], ["Si", 0.125, 0.875, 0.1896], ["Si", 0.375, 0.625, 0.1896], ["Si", 0.625, 0.375, 0.1896], ["Si", 0.875, 0.125, 0.1896], ["Si", 0.625, 0.875, 0.1896], ["Si", 0.875, 0.625, 0.1896], ["Si", 0.0, 0.25, 0.1517], ["Si", 0.25, 0.0, 0.1517], ["Si", 0.0, 0.75, 0.1517], ["Si", 0.25, 0.5, 0.1517], ["Si", 0.5, 0.25, 0.1517], ["Si", 0.75, 0.0, 0.1517], ["Si", 0.5, 0.75, 0.1517], ["Si", 0.75, 0.5, 0.1517], ["Si", 0.125, 0.125, 0.1137], ["Si", 0.375, 0.375, 0.1137], ["Si", 0.125, 0.625, 0.1137], ["Si", 0.375, 0.875, 0.1137], ["Si", 0.625, 0.125, 0.1137], ["Si", 0.875, 0.375, 0.1137], ["Si", 0.625, 0.625, 0.1137], ["Si", 0.875, 0.875, 0.1137], ["Si", 0.999, 0.9998, 0.0747], ["Si", 0.2483, 0.2532, 0.0761], ["Si", 0.9996, 0.5019, 0.074], ["Si", 0.2573, 0.7416, 0.0747], ["Si", 0.5007, 0.9998, 0.0764], ["Si", 0.7547, 0.2463, 0.075], ["Si", 0.4992, 0.5027, 0.075], ["Si", 0.7488, 0.7524, 0.076], ["Si", 0.1306, 0.3797, 0.0355], ["Si", 0.3787, 0.1276, 0.0399], ["Si", 0.1325, 0.8701, 0.0386], ["Si", 0.3911, 0.6324, 0.0336], ["Si", 0.6322, 0.3788, 0.0388], ["Si", 0.8668, 0.1145, 0.0347], ["Si", 0.6263, 0.88, 0.0378], ["Si", 0.8713, 0.6314, 0.0366], ["Si", 0.0217, 0.2234, 0.0022], ["Si", 0.2401, 0.0176, 0.0028], ["Si", 0.9886, 0.7695, 0.9998], ["Si", 0.2884, 0.4788, 0.9968], ["Si", 0.4918, 0.2664, 0.0036], ["Si", 0.7653, 0.9483, 0.9887], ["Si", 0.5697, 0.7462, 0.9884], ["Si", 0.7329, 0.5191, 0.9981], ["Sr", 0.6506, 0.171, 0.8488], ["Sr", 0.8561, 0.2737, 0.5194], ["O", 0.5098, 0.2262, 0.7979], ["O", 0.5649, 0.5266, 0.4083], ["O", 0.3138, 0.7148, 0.881], ["O", 0.5023, 0.6523, 0.563], ["O", 0.8966, 0.4212, 0.7953], ["O", 0.9093, 0.922, 0.6417], ["Sr", 0.1088, 0.088, 0.9242], ["O", 0.4248, 0.1023, 0.7116], ["Sr", 0.1261, 0.4118, 0.7709], ["Sr", 0.514, 0.9945, 0.942], ["O", 0.0097, 0.8298, 0.5624], ["Sr", 0.0179, 0.4853, 0.9453], ["O", 0.564, 0.0433, 0.6021], ["O", 0.7595, 0.9431, 0.5181], ["Sr", 0.018, 0.086, 0.6733], ["O", 0.2217, 0.9384, 0.8045], ["O", 0.2851, 0.8129, 0.6069], ["O", 0.9127, 0.2646, 0.6416], ["Sr", 0.8622, 0.9866, 0.5783], ["Sr", 0.5066, 0.7395, 0.7429], ["O", 0.7222, 0.7086, 0.8716], ["O", 0.2788, 0.4102, 0.816], ["Sr", 0.0643, 0.7662, 0.6267], ["O", 0.2042, 0.6123, 0.5217], ["O", 0.5502, 0.7751, 0.675], ["Sr", 0.2876, 0.554, 0.5806], ["O", 0.5506, 0.3458, 0.6543], ["O", 0.9168, 0.6729, 0.4842], ["O", 0.9747, 0.4695, 0.4135], ["Sr", 0.1805, 0.9854, 0.5718], ["O", 0.464, 0.0849, 0.8821], ["O", 0.8676, 0.0565, 0.434], ["O", 0.6136, 0.2367, 0.5083], ["O", 0.496, 0.5106, 0.7387], ["Sr", 0.4041, 0.3232, 0.709], ["Sr", 0.7412, 0.8339, 0.809], ["O", 0.1571, 0.9432, 0.7068], ["O", 0.0286, 0.5327, 0.8783], ["Sr", 0.2545, 0.752, 0.9467], ["Sr", 0.7821, 0.5506, 0.4386], ["O", 0.4818, 0.9557, 0.4138], ["O", 0.7475, 0.0288, 0.9505], ["O", 0.4722, 0.7737, 0.9549], ["O", 0.6162, 0.5289, 0.4845], ["Sr", 0.4915, 0.7215, 0.4323], ["O", 0.2328, 0.2182, 0.4232], ["O", 0.8056, 0.4538, 0.5563], ["Sr", 0.5867, 0.4396, 0.5428], ["O", 0.8365, 0.5453, 0.6837], ["O", 0.8079, 0.2978, 0.8795], ["O", 0.6212, 0.133, 0.3941], ["Sr", 0.4163, 0.2155, 0.613], ["O", 0.5197, 0.8432, 0.4891], ["Sr", 0.0117, 0.3128, 0.852], ["Sr", 0.6738, 0.9762, 0.4524], ["O", 0.4884, 0.4374, 0.8778], ["Sr", 0.6158, 0.5469, 0.6839], ["Sr", 0.8754, 0.6007, 0.7518], ["Sr", 0.5089, 0.8108, 0.6109], ["O", 0.7883, 0.0616, 0.8077], ["O", 0.0765, 0.9679, 0.4311], ["Sr", 0.8696, 0.2123, 0.766], ["O", 0.7063, 0.7594, 0.4205], ["O", 0.7765, 0.0873, 0.7124], ["O", 0.2843, 0.9799, 0.9607], ["Sr", 0.9889, 0.6012, 0.5438], ["Sr", 0.3473, 0.7787, 0.5245], ["O", 0.1996, 0.2536, 0.8886], ["Sr", 0.7606, 0.8631, 0.6903], ["Sr", 0.2632, 0.4943, 0.8766], ["O", 0.6958, 0.815, 0.9682], ["O", 0.2739, 0.768, 0.4238], ["Sr", 0.9622, 0.8869, 0.4917], ["O", 0.173, 0.2949, 0.7143], ["O", 0.0203, 0.1452, 0.5525], ["Sr", 0.488, 0.4401, 0.8038], ["Sr", 0.3316, 0.962, 0.6673], ["O", 0.3895, 0.3745, 0.3935], ["Sr", 0.9963, 0.2569, 0.4279], ["Sr", 0.8157, 0.5114, 0.8551], ["Sr", 0.8542, 0.8207, 0.9169], ["O", 0.1308, 0.1192, 0.9935], ["O", 0.0902, 0.5914, 0.732], ["Sr", 0.5855, 0.0644, 0.7573], ["O", 0.5285, 0.8813, 0.7934], ["O", 0.7187, 0.7504, 0.7462], ["Sr", 0.0535, 0.4598, 0.6814], ["O", 0.7601, 0.3103, 0.4192], ["O", 0.2171, 0.1129, 0.6283], ["Sr", 0.841, 0.4596, 0.6211], ["O", 0.0333, 0.3532, 0.4869], ["Sr", 0.4051, 0.28, 0.9174], ["O", 0.9873, 0.2602, 0.9592], ["O", 0.5468, 0.2064, 0.9655], ["Sr", 0.678, 0.7189, 0.5165], ["O", 0.2999, 0.3344, 0.5691], ["O", 0.9687, 0.7769, 0.7995], ["O", 0.2958, 0.0203, 0.5145], ["Sr", 0.5584, 0.342, 0.4508], ["Sr", 0.3069, 0.1928, 0.8317], ["Sr", 0.2025, 0.2414, 0.5129], ["Sr", 0.0957, 0.7368, 0.8543], ["Sr", 0.1362, 0.7898, 0.7547], ["O", 0.0307, 0.7087, 0.9603], ["Sr", 0.5472, 0.6288, 0.9054], ["Sr", 0.5472, 0.0444, 0.5322], ["O", 0.9073, 0.8908, 0.9859], ["Sr", 0.1071, 0.5672, 0.4617], ["Sr", 0.3931, 0.8919, 0.8432], ["Sr", 0.2295, 0.0962, 0.7488], ["Sr", 0.7033, 0.1769, 0.6563], ["Sr", 0.0078, 0.9947, 0.8221], ["O", 0.1258, 0.625, 0.3899], ["O", 0.3854, 0.3635, 0.9868], ["O", 0.0653, 0.5315, 0.6129], ["O", 0.0785, 0.191, 0.7966], ["Sr", 0.7682, 0.2534, 0.944], ["O", 0.8953, 0.8573, 0.3915], ["O", 0.8006, 0.4672, 0.9615], ["O", 0.2452, 0.5203, 0.9549], ["Sr", 0.0952, 0.2812, 0.6008], ["O", 0.025, 0.9206, 0.8862], ["O", 0.615, 0.6014, 0.9819], ["Sr", 0.286, 0.9929, 0.4437]]}, "structure_after_r2scan": {"lattice_angstrom": [[10.88, 0.0, 0.0], [0.0, 10.88, 0.0], [0.0, 0.0, 35.867]], "sites_fractional": [["Si", 0.933, 0.0003, 0.4056], ["Si", 0.2738, 0.2741, 0.3828], ["Si", 0.0154, 0.5248, 0.3738], ["Si", 0.2134, 0.7406, 0.3811], ["Si", 0.5175, 0.031, 0.3754], ["Si", 0.7198, 0.2424, 0.3808], ["Si", 0.4802, 0.4817, 0.3735], ["Si", 0.7684, 0.7852, 0.3811], ["Si", 0.1294, 0.3763, 0.3418], ["Si", 0.3669, 0.13, 0.3409], ["Si", 0.1131, 0.8909, 0.3437], ["Si", 0.3661, 0.6341, 0.3426], ["Si", 0.6211, 0.3733, 0.3377], ["Si", 0.8771, 0.1242, 0.3499], ["Si", 0.6303, 0.8868, 0.3405], ["Si", 0.8671, 0.635, 0.3411], ["Si", 0.9994, 0.2461, 0.3063], ["Si", 0.2469, 0.9949, 0.3038], ["Si", 0.0037, 0.7565, 0.304], ["Si", 0.2518, 0.5022, 0.303], ["Si", 0.4964, 0.2471, 0.3018], ["Si", 0.759, 0.0082, 0.3042], ["Si", 0.5013, 0.7526, 0.3045], ["Si", 0.7505, 0.502, 0.303], ["Si", 0.125, 0.125, 0.2654], ["Si", 0.375, 0.375, 0.2654], ["Si", 0.125, 0.625, 0.2654], ["Si", 0.375, 0.875, 0.2654], ["Si", 0.625, 0.125, 0.2654], ["Si", 0.875, 0.375, 0.2654], ["Si", 0.625, 0.625, 0.2654], ["Si", 0.875, 0.875, 0.2654], ["Si", 0.0, 0.0, 0.2275], ["Si", 0.25, 0.25, 0.2275], ["Si", 0.0, 0.5, 0.2275], ["Si", 0.25, 0.75, 0.2275], ["Si", 0.5, 0.0, 0.2275], ["Si", 0.75, 0.25, 0.2275], ["Si", 0.5, 0.5, 0.2275], ["Si", 0.75, 0.75, 0.2275], ["Si", 0.125, 0.375, 0.1896], ["Si", 0.375, 0.125, 0.1896], ["Si", 0.125, 0.875, 0.1896], ["Si", 0.375, 0.625, 0.1896], ["Si", 0.625, 0.375, 0.1896], ["Si", 0.875, 0.125, 0.1896], ["Si", 0.625, 0.875, 0.1896], ["Si", 0.875, 0.625, 0.1896], ["Si", 0.0, 0.25, 0.1517], ["Si", 0.25, 0.0, 0.1517], ["Si", 0.0, 0.75, 0.1517], ["Si", 0.25, 0.5, 0.1517], ["Si", 0.5, 0.25, 0.1517], ["Si", 0.75, 0.0, 0.1517], ["Si", 0.5, 0.75, 0.1517], ["Si", 0.75, 0.5, 0.1517], ["Si", 0.125, 0.125, 0.1137], ["Si", 0.375, 0.375, 0.1137], ["Si", 0.125, 0.625, 0.1137], ["Si", 0.375, 0.875, 0.1137], ["Si", 0.625, 0.125, 0.1137], ["Si", 0.875, 0.375, 0.1137], ["Si", 0.625, 0.625, 0.1137], ["Si", 0.875, 0.875, 0.1137], ["Si", 0.9978, 0.9993, 0.0749], ["Si", 0.247, 0.2531, 0.0762], ["Si", 0.9982, 0.5027, 0.074], ["Si", 0.2559, 0.7421, 0.0747], ["Si", 0.4983, 0.0016, 0.0772], ["Si", 0.7554, 0.244, 0.0754], ["Si", 0.499, 0.5023, 0.0747], ["Si", 0.7468, 0.7525, 0.0754], ["Si", 0.126, 0.3774, 0.0359], ["Si", 0.375, 0.1255, 0.04], ["Si", 0.128, 0.8676, 0.0387], ["Si", 0.3849, 0.6301, 0.0331], ["Si", 0.6308, 0.3724, 0.0393], ["Si", 0.8632, 0.1112, 0.0349], ["Si", 0.6192, 0.8814, 0.0386], ["Si", 0.8691, 0.6289, 0.0354], ["Si", 0.0169, 0.2221, 0.0036], ["Si", 0.2336, 0.016, 0.0034], ["Si", 0.9839, 0.7702, 0.9985], ["Si", 0.2805, 0.4742, 0.9978], ["Si", 0.4868, 0.2646, 0.0037], ["Si", 0.7584, 0.9437, 0.9917], ["Si", 0.5585, 0.7403, 0.9921], ["Si", 0.7266, 0.5132, 0.9982], ["Sr", 0.6342, 0.1551, 0.8506], ["Sr", 0.8323, 0.2573, 0.5155], ["O", 0.4947, 0.2139, 0.7974], ["O", 0.5522, 0.5301, 0.41], ["O", 0.2635, 0.7138, 0.8806], ["O", 0.4754, 0.6446, 0.5608], ["O", 0.8747, 0.4162, 0.7976], ["O", 0.8781, 0.8914, 0.6425], ["Sr", 0.0893, 0.0758, 0.9263], ["O", 0.4083, 0.0876, 0.7095], ["Sr", 0.1092, 0.4068, 0.774], ["Sr", 0.5025, 0.9881, 0.9448], ["O", 0.9873, 0.8197, 0.5625], ["Sr", 0.0045, 0.4844, 0.9488], ["O", 0.5023, 0.0291, 0.606], ["O", 0.7338, 0.9393, 0.5224], ["Sr", 0.9678, 0.0623, 0.6737], ["O", 0.2114, 0.9604, 0.805], ["O", 0.2521, 0.7961, 0.6131], ["O", 0.8582, 0.203, 0.6296], ["Sr", 0.846, 0.9864, 0.5806], ["Sr", 0.4902, 0.7184, 0.7439], ["O", 0.7219, 0.6937, 0.8743], ["O", 0.2625, 0.3944, 0.8188], ["Sr", 0.0323, 0.7438, 0.6242], ["O", 0.181, 0.5999, 0.5219], ["O", 0.5435, 0.7426, 0.6751], ["Sr", 0.2622, 0.5397, 0.5793], ["O", 0.5309, 0.3345, 0.6574], ["O", 0.8972, 0.6685, 0.4854], ["O", 0.9645, 0.4678, 0.4125], ["Sr", 0.1618, 0.9654, 0.5714], ["O", 0.4489, 0.0726, 0.8827], ["O", 0.8415, 0.0516, 0.4387], ["O", 0.5873, 0.2154, 0.5061], ["O", 0.4908, 0.4969, 0.7439], ["Sr", 0.4018, 0.3116, 0.716], ["Sr", 0.7236, 0.8166, 0.8113], ["O", 0.1218, 0.9439, 0.71], ["O", 0.0137, 0.5098, 0.8807], ["Sr", 0.2523, 0.7444, 0.949], ["Sr", 0.7683, 0.5465, 0.4373], ["O", 0.4687, 0.9658, 0.4134], ["O", 0.7322, 0.0172, 0.9519], ["O", 0.474, 0.764, 0.9542], ["O", 0.6184, 0.5071, 0.4869], ["Sr", 0.4821, 0.7378, 0.4242], ["O", 0.2298, 0.226, 0.4239], ["O", 0.7889, 0.4261, 0.559], ["Sr", 0.5719, 0.4245, 0.5433], ["O", 0.8353, 0.4989, 0.6886], ["O", 0.7933, 0.2784, 0.8802], ["O", 0.6106, 0.1398, 0.3939], ["Sr", 0.3711, 0.2095, 0.6191], ["O", 0.5046, 0.8325, 0.4857], ["Sr", 0.0012, 0.2972, 0.8547], ["Sr", 0.6455, 0.9933, 0.4572], ["O", 0.4752, 0.4303, 0.881], ["Sr", 0.613, 0.5254, 0.6887], ["Sr", 0.8668, 0.5893, 0.7543], ["Sr", 0.4761, 0.7907, 0.6131], ["O", 0.7608, 0.0456, 0.8069], ["O", 0.0608, 0.0059, 0.4283], ["Sr", 0.8364, 0.2105, 0.7678], ["O", 0.7018, 0.7592, 0.4209], ["O", 0.7512, 0.0705, 0.7122], ["O", 0.2759, 0.9744, 0.9612], ["Sr", 0.9619, 0.5777, 0.5424], ["Sr", 0.3301, 0.7625, 0.5169], ["O", 0.1849, 0.2335, 0.8892], ["Sr", 0.7371, 0.8455, 0.6926], ["Sr", 0.2498, 0.4914, 0.8792], ["O", 0.6968, 0.7984, 0.9737], ["O", 0.2591, 0.7739, 0.4237], ["Sr", 0.9347, 0.8853, 0.4935], ["O", 0.177, 0.3077, 0.7163], ["O", 0.0045, 0.1245, 0.5474], ["Sr", 0.4732, 0.4274, 0.8088], ["Sr", 0.2887, 0.9537, 0.667], ["O", 0.3843, 0.3761, 0.3924], ["Sr", 0.9903, 0.2561, 0.4276], ["Sr", 0.8022, 0.4913, 0.8579], ["Sr", 0.8318, 0.8274, 0.9192], ["O", 0.1273, 0.1201, 0.9935], ["O", 0.0826, 0.594, 0.7353], ["Sr", 0.5623, 0.0421, 0.7597], ["O", 0.507, 0.8562, 0.7955], ["O", 0.7032, 0.7298, 0.7478], ["Sr", 0.0605, 0.4667, 0.6836], ["O", 0.7511, 0.3103, 0.4204], ["O", 0.1725, 0.0981, 0.6286], ["Sr", 0.8161, 0.4167, 0.6243], ["O", 0.0141, 0.351, 0.4882], ["Sr", 0.3853, 0.2678, 0.9192], ["O", 0.9768, 0.2599, 0.9608], ["O", 0.5381, 0.2037, 0.965], ["Sr", 0.6583, 0.7118, 0.514], ["O", 0.2687, 0.3168, 0.5703], ["O", 0.9549, 0.7723, 0.8015], ["O", 0.281, 0.0024, 0.5149], ["Sr", 0.5437, 0.3371, 0.4495], ["Sr", 0.2937, 0.173, 0.8332], ["Sr", 0.1814, 0.2268, 0.5122], ["Sr", 0.0515, 0.7253, 0.8617], ["Sr", 0.1228, 0.7921, 0.7588], ["O", 0.0238, 0.7123, 0.958], ["Sr", 0.5736, 0.5935, 0.9165], ["Sr", 0.5134, 0.0321, 0.5356], ["O", 0.9043, 0.8934, 0.9857], ["Sr", 0.0894, 0.5645, 0.4613], ["Sr", 0.3687, 0.8778, 0.8457], ["Sr", 0.2026, 0.1014, 0.748], ["Sr", 0.6488, 0.143, 0.6569], ["Sr", 0.9871, 0.9908, 0.8213], ["O", 0.1174, 0.6253, 0.3902], ["O", 0.3822, 0.3635, 0.9868], ["O", 0.0411, 0.5075, 0.6133], ["O", 0.0447, 0.1894, 0.7931], ["Sr", 0.7588, 0.2421, 0.9463], ["O", 0.8927, 0.8616, 0.3933], ["O", 0.7761, 0.4698, 0.9572], ["O", 0.2345, 0.5146, 0.9557], ["Sr", 0.0582, 0.2608, 0.5978], ["O", 0.9921, 0.9288, 0.8853], ["O", 0.6026, 0.593, 0.987], ["Sr", 0.269, 0.9966, 0.4412]]}, "definitions": "The barrier for holes is the channel's valence edge less the insulator's, and that for electrons is the insulator's conduction edge less the channel's. By our own rule, the glass's valence edge passes over one filled level for every 20 anions, which in oxides usually puts it 0.2 to 0.7 eV under the highest, and with nitrogen can put it further. Its conduction edge passes over up to as many empty levels that are spread over fewer than ten atoms.", "run_times": ["r²SCAN and HSE06 on the channel's crystal in our DFT code (8 atoms): 26 s on 16 vCPUs (Intel Xeon).", "melt, quench and vibrations of the glass with PET-MAD, 6 runs (100 atoms): 852 to 1,405 s each on 4 vCPUs (AMD EPYC, Intel Xeon).", "r²SCAN relaxation of the glass in our DFT code, 6 runs (100 atoms): 129 to 1,080 s each on 16 vCPUs (AMD EPYC, Intel Xeon).", "levels of the glass in our DFT code, once with HSE06 and twice with dielectric-dependent PBE0, 6 runs (100 atoms): 289 to 394 s each on 16 vCPUs (AMD EPYC, Intel Xeon).", "melt and quench of the insulator on the channel with PET-MAD, 10 runs (214 atoms): 529 to 1,007 s each on 16 vCPUs (Intel Xeon).", "r²SCAN relaxation of the stack in our DFT code, 10 runs (214 atoms): 139 to 491 s each on 16 vCPUs (AMD EPYC, Intel Xeon)."]}